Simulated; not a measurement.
{"formula": "ScNiCuIn", "space_group": "F-43m", "property": "Bader charges", "method": {"name": "r²SCAN, with Bader's analysis of the density", "program": "our DFT code", "known_error": "In our tests on over 100 crystals, our DFT code's and VASP's mean charges of an element differed by 0.01 e in the median, and by about 0.3 e at most, in perchlorates, where our DFT code's match a calculation with all the electrons."}, "notes": ["A Bader charge is not an oxidation state: in a salt it's usually smaller, and in an alloy it also counts how the atoms share the space.", "Our own script averages the atoms' charges, and gives any maximum of the density on a bond between two like atoms of a non-metal or metalloid to those atoms.", "Electrons between the atoms, as in an electride, count as an atom's unless the density has a maximum there."], "values": {"mean_charges_e": {"Sc": 1.52, "Ni": -0.84, "Cu": -0.59, "In": -0.09}, "mean_basin_volumes_Å3": {"Sc": 10.7, "Ni": 16.8, "Cu": 15.8, "In": 19.1}}, "structure": {"cell": {"a": 6.294}, "sites": [["Sc", "4a", 0, 0, 0], ["Ni", "4c", 0.25, 0.25, 0.25], ["Cu", "4d", 0.75, 0.75, 0.75], ["In", "4b", 0.5, 0.5, 0.5]], "relaxed_in": "r²SCAN", "starting_structure": "a calculated one from the Open Quantum Materials Database"}, "ground_state": {"method": "r²SCAN", "program": "our DFT code", "energy_above_hull_meV_per_atom": 37, "magnetic_order": "none"}, "run_times": {"this_property": ["Our DFT code, r²SCAN single point with Bader charges (4 atoms, 15×15×15 k-mesh): 18 s on 4 vCPUs (AMD EPYC)."]}}